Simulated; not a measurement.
{"formula": "U4Al7Si5", "space_group": "I4/mmm", "property": "relaxed structure and formation energy", "method": {"name": "r²SCAN", "program": "dft", "known_error": "On compounds of Pa to Cm in our tests, with or without rVV10, it missed over 50 measured formation enthalpies by 0.07 to 0.08 eV per atom and 147 volumes by 2.2% on average."}, "notes": ["The values with spin–orbit coupling rest on a further run, with no atom moved and the spins started along c. All the others leave it out. With Pa to Cm we haven't tested the coupling's effect on the formation energy, which can differ much between functionals.", "The hull is built from a list of measured and predicted phases of these elements, in the same method. Most of those were relaxed by a learned potential and then loosely by DFT, which in a few left the potential's cell as it was.", "In our tests the cohesive energies of Th to Cm missed by up to 1 eV per atom.", "The states at the Fermi level are averaged over about 0.1 eV.", "A label such as Al1 counts that element's sites, in the structure's order.", "The formation energy is relative to α-U, fcc Al and diamond Si.", "Our list of phases has no other structure of this formula, so none was compared.", "A partly filled 5f shell has several states in r²SCAN, and a calculation can end in one that is up to 0.1 eV per atom above the lowest, with another gap and another ranking of the magnetic orders. In our tests, r²SCAN's volumes for metals with moments on uranium ran from 4% too small to 7% too large.", "The moments on uranium are the spins alone, without the orbital moment, which opposes the spin and is usually as large or larger. The real moments on uranium, and their order, may be quite different, and in many such metals they vanish.", "Uranium has no stable isotope, so this crystal is radioactive.", "DFT can miss strong correlation in the 5f bands of uranium, so the real states at the Fermi level may be quite different.", "r²SCAN can give a metal moments that are too large, or that the real one lacks, and can choose the wrong order."], "structure": {"cell": {"a": 8.375, "c": 16.698}, "sites": [["U", "16m", 0.2442, 0.2442, 0.1169], ["Al", "4e", 0, 0, 0.3751], ["Al", "8g", 0, 0.5, 0.1267], ["Al", "16n", 0, 0.2465, 0.2533], ["Si", "4e", 0, 0, 0.144], ["Si", "8i", 0.2848, 0, 0], ["Si", "8j", 0.2359, 0.5, 0]], "relaxed_in": "r²SCAN", "before_relaxation": {"source": "a measured one from the Crystallography Open Database", "space_group": "I4/mmm", "cell": {"a": 8.347, "c": 16.809}, "sites": [["U", "16m", 0.238, 0.238, 0.1189], ["Al", "4e", 0, 0, 0.3768], ["Al", "8g", 0, 0.5, 0.1337], ["Al", "16n", 0, 0.2477, 0.2597], ["Si", "4e", 0, 0, 0.1517], ["Si", "8i", 0.3178, 0, 0], ["Si", "8j", 0.2604, 0.5, 0]]}}, "values": {"formation_energy_eV_per_atom": -0.315, "energy_above_hull_meV_per_atom": 3, "cohesive_energy_eV_per_atom": 4.71, "band_gap_eV": 0.0, "states_at_fermi_level_per_eV_per_atom": 0.61, "unenhanced_sommerfeld_coefficient_mJ_per_K2_per_mol_of_atoms": 1.45, "density_g_per_cm3": 7.27, "volume_Å3_per_atom": 18.3, "magnetic_order": "antiferromagnetic", "kind_of_order_is_decided_in_this_method": true, "net_moment_μB_per_formula_unit": 0.0, "formation_energy_with_spin_orbit_eV_per_atom": -0.332, "band_gap_with_spin_orbit_eV": 0.0, "states_at_fermi_level_with_spin_orbit_per_eV_per_atom": 0.64, "dimensions_of_bonding": 3, "is_polar": false, "nearest_neighbours_Å": {"Si–Si": 2.67, "Al–Si": 2.76, "U–Si": 2.85, "Al–Al": 2.9}, "neighbours": {"U": "5 Si (2 at 2.85, 2 at 2.90 and 1 at 2.93 Å) and 7 Al at 2.97 to 3.06 Å [cuboctahedron]", "Al1": "4 Al at 2.90 Å, 4 U at 3.03 Å and 4 Si at 3.04 Å [cuboctahedron]", "Al2": "4 Si (2 at 2.78 and 2 at 2.90 Å), 4 Al (2 at 2.92 and 2 at 3.00 Å) and 4 U at 2.97 Å", "Al3": "1 Si at 2.76 Å, 7 Al (1 at 2.90, 3 at 2.92 and 3 at 3.00 Å) and 4 U (2 at 3.05 and 2 at 3.06 Å)", "Si1": "4 Al at 2.76 Å and 4 U at 2.93 Å", "Si2": "2 Si at 2.67 Å, 2 Al at 2.78 Å and 4 U at 2.85 Å", "Si3": "2 Si at 2.67 Å, 4 Al (2 at 2.90 and 2 at 3.04 Å) and 4 U at 2.90 Å"}, "shortest_distances_of_other_pairs_Å": {"U–U": 3.9}, "lowest_mixture_of_other_formulas": [{"formula": "UAl2Si", "space_group": "P4/mmm", "share_of_atoms": 0.75, "formation_energy_eV_per_atom": -0.314, "structure_is_from": "Alexandria"}, {"formula": "UAlSi2", "space_group": "P4/mmm", "share_of_atoms": 0.25, "formation_energy_eV_per_atom": -0.327, "structure_is_from": "Alexandria"}], "energy_above_that_mixture_meV_per_atom": 3}, "measured": ["The calculation began from the structure of COD 2105816 (doi:10.1107/S2052520614003801).", "Measured: volume 18.30 Å³/atom (293 K, diffraction)."], "notes_on_the_results": {"notes": ["DFT reaches this structure both by itself and after a learned potential has taken the relaxation's first steps. No distortion of lower symmetry was looked for, except any that an order of spins or orbitals brings, so the crystal may be unstable against one.", "The relaxed crystal is itself among the listed phases, and the Materials Project or the COD lists a sample in its space group."]}, "run_times": {"relaxation_and_ground_state": ["The learned potential PET-OMat, first guess at the structure, which DFT may not use (32 atoms): 14 s on 4 vCPUs (AMD EPYC).", "r²SCAN single point, 2 runs (32 atoms, 16 k-points, spin-polarised): 97 s to 2.0 min each on 4 vCPUs (AMD EPYC).", "r²SCAN single point, 34 runs: from 24 s (32 atoms, 75 k-points, light settings) to 8.2 min (32 atoms, 75 k-points, spin-polarised, light settings) on 16 vCPUs, summing to 80 min.", "r²SCAN relaxation, 3 runs (32 atoms, spin-polarised): from 4.1 min (75 k-points, 9 steps) to 5.5 min (75 k-points, 7 steps) on 16 vCPUs (AMD EPYC), summing to 14 min.", "r²SCAN single point with band energies (32 atoms, 147 k-points, bands at 61 k-points, spin-polarised): 3.8 min on 16 vCPUs (AMD EPYC).", "r²SCAN single point with density of states (32 atoms, 32 k-points, 256-point k-mesh for the density of states, spin-polarised): 1.7 min on 16 vCPUs (AMD EPYC).", "r²SCAN+SOC single point with density of states (32 atoms, 32 k-points, 256-point k-mesh for the density of states): 13 min on 16 vCPUs (AMD EPYC).", "Together these used 30 vCPU-hours."]}}